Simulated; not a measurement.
{"series": "Wet etching by NH₃, with 3 further water molecules: Ge(SiH₃)–SiH₃, with H or OH on the centre", "what_changes": "the number of OH groups on the centre", "about": "These values are gathered from the members' own records, and the series may have further members that aren't given here. A pair of members is compared in the methods that have both. The methods disagree on it if two put it in opposite orders, each by more than any stated margin, and it's otherwise too close to tell if one is within that margin. Signs are counted likewise. A percentage is null where the mean size is within the margin. Agreement between methods doesn't show that they're right.", "quantities": [{"quantity": "the free-energy barrier at 25 °C, in kJ/mol, as the largest rise from the separate reactants, their complex or an intermediate", "methods_and_checks": ["Each cluster is a free molecule, whose name gives the bond that breaks after a dash, or as atoms 1 and 2 of its SMILES, and one step's rate isn't a film's etch rate. The functionals' values are def2-TZVPD single points by PySCF 2.15.1, in SMD water unless another continuum is named, on B3LYP-D4's structures, which a learned potential proposed, and with B3LYP-D4's vibrations. Any CCSD(T) is Psi4 1.11's DLPNO, with MP2's correction to the basis limit and ωB97M-V's solvation. The separate reactants are the cluster alone, and the etchant with its waters, each at 1 mol/L but for water, which is pure. Every method's barrier is along the path whose top is the lowest found by ωB97M-V, though it may start from a minimum beside that path, and every method's highest free energy is on that same path, which needn't be the lowest by the other methods. These calculations missed their check against measurements. ωB97M-V's barriers are 13 kJ/mol (17%) off on average for molecules in water, and order 49 of 53 clearly different pairs rightly, but its differences are about as far off as the measured ones are large. Against films' etch rates it's 27 kJ/mol (30%) off for Si, Ge and their compounds, and 44 (54%) too low for metals' oxides. It orders only 24 of 35 clear pairs of films rightly, and wrongly makes nitride faster than silica in dilute HF, and Ge slower than Si in H₂O₂."], "members": [{"member": "GeH₂(SiH₃)–SiH₃", "note": "Direct.", "ωB97M-V": 176.1, "PBE0-D3(BJ)": 168.6, "r²SCAN-D4": 172.7, "LC-ωPBE-D3(BJ)": 180.2, "ωB97M-V in C-PCM": 183.1}, {"member": "Ge(SiH₃)(OH)₂–SiH₃", "note": "Direct.", "ωB97M-V": 141.0, "PBE0-D3(BJ)": 136.2, "r²SCAN-D4": 137.0, "LC-ωPBE-D3(BJ)": 151.6, "ωB97M-V in C-PCM": 145.2}], "agreement": {"margin": 4.0, "all methods": {"on_each_member's_sign": {"agree": 2, "disagree": 0}, "on_each_pair's_order": {"agree": 1, "disagree": 0}}, "PBE0-D3(BJ) against ωB97M-V": {"on_each_member's_sign": {"agree": 2, "disagree": 0}, "on_each_pair's_order": {"agree": 1, "disagree": 0}, "mean_difference": -6.15, "mean_absolute_difference_as_percent_of_the_mean_size": 3.9, "mean_absolute_difference_in_changes_between_members_as_percent_of_their_mean_size": 7.7}, "r²SCAN-D4 against ωB97M-V": {"on_each_member's_sign": {"agree": 2, "disagree": 0}, "on_each_pair's_order": {"agree": 1, "disagree": 0}, "mean_difference": -3.7, "mean_absolute_difference_as_percent_of_the_mean_size": 2.3, "mean_absolute_difference_in_changes_between_members_as_percent_of_their_mean_size": 1.7}, "LC-ωPBE-D3(BJ) against ωB97M-V": {"on_each_member's_sign": {"agree": 2, "disagree": 0}, "on_each_pair's_order": {"agree": 1, "disagree": 0}, "mean_difference": 7.35, "mean_absolute_difference_as_percent_of_the_mean_size": 4.6, "mean_absolute_difference_in_changes_between_members_as_percent_of_their_mean_size": 18.5}, "ωB97M-V in C-PCM against ωB97M-V": {"on_each_member's_sign": {"agree": 2, "disagree": 0}, "on_each_pair's_order": {"agree": 1, "disagree": 0}, "mean_difference": 5.6, "mean_absolute_difference_as_percent_of_the_mean_size": 3.5, "mean_absolute_difference_in_changes_between_members_as_percent_of_their_mean_size": 8.0}}}, {"quantity": "the path's highest free energy above the separate reactants at 25 °C, in kJ/mol", "methods_and_checks": ["Each cluster is a free molecule, whose name gives the bond that breaks after a dash, or as atoms 1 and 2 of its SMILES, and one step's rate isn't a film's etch rate. The functionals' values are def2-TZVPD single points by PySCF 2.15.1, in SMD water unless another continuum is named, on B3LYP-D4's structures, which a learned potential proposed, and with B3LYP-D4's vibrations. Any CCSD(T) is Psi4 1.11's DLPNO, with MP2's correction to the basis limit and ωB97M-V's solvation. The separate reactants are the cluster alone, and the etchant with its waters, each at 1 mol/L but for water, which is pure. Every method's barrier is along the path whose top is the lowest found by ωB97M-V, though it may start from a minimum beside that path, and every method's highest free energy is on that same path, which needn't be the lowest by the other methods. These calculations missed their check against measurements. ωB97M-V's barriers are 13 kJ/mol (17%) off on average for molecules in water, and order 49 of 53 clearly different pairs rightly, but its differences are about as far off as the measured ones are large. Against films' etch rates it's 27 kJ/mol (30%) off for Si, Ge and their compounds, and 44 (54%) too low for metals' oxides. It orders only 24 of 35 clear pairs of films rightly, and wrongly makes nitride faster than silica in dilute HF, and Ge slower than Si in H₂O₂."], "members": [{"member": "GeH₂(SiH₃)–SiH₃", "ωB97M-V": 176.1, "PBE0-D3(BJ)": 168.6, "r²SCAN-D4": 172.7, "LC-ωPBE-D3(BJ)": 180.2, "ωB97M-V in C-PCM": 183.1}, {"member": "Ge(SiH₃)(OH)₂–SiH₃", "ωB97M-V": 141.0, "PBE0-D3(BJ)": 136.2, "r²SCAN-D4": 137.0, "LC-ωPBE-D3(BJ)": 151.6, "ωB97M-V in C-PCM": 145.2}], "agreement": {"margin": 4.0, "all methods": {"on_each_member's_sign": {"agree": 2, "disagree": 0}, "on_each_pair's_order": {"agree": 1, "disagree": 0}}, "PBE0-D3(BJ) against ωB97M-V": {"on_each_member's_sign": {"agree": 2, "disagree": 0}, "on_each_pair's_order": {"agree": 1, "disagree": 0}, "mean_difference": -6.15, "mean_absolute_difference_as_percent_of_the_mean_size": 3.9, "mean_absolute_difference_in_changes_between_members_as_percent_of_their_mean_size": 7.7}, "r²SCAN-D4 against ωB97M-V": {"on_each_member's_sign": {"agree": 2, "disagree": 0}, "on_each_pair's_order": {"agree": 1, "disagree": 0}, "mean_difference": -3.7, "mean_absolute_difference_as_percent_of_the_mean_size": 2.3, "mean_absolute_difference_in_changes_between_members_as_percent_of_their_mean_size": 1.7}, "LC-ωPBE-D3(BJ) against ωB97M-V": {"on_each_member's_sign": {"agree": 2, "disagree": 0}, "on_each_pair's_order": {"agree": 1, "disagree": 0}, "mean_difference": 7.35, "mean_absolute_difference_as_percent_of_the_mean_size": 4.6, "mean_absolute_difference_in_changes_between_members_as_percent_of_their_mean_size": 18.5}, "ωB97M-V in C-PCM against ωB97M-V": {"on_each_member's_sign": {"agree": 2, "disagree": 0}, "on_each_pair's_order": {"agree": 1, "disagree": 0}, "mean_difference": 5.6, "mean_absolute_difference_as_percent_of_the_mean_size": 3.5, "mean_absolute_difference_in_changes_between_members_as_percent_of_their_mean_size": 8.0}}}, {"quantity": "the free energy of the whole reaction with the neutral reagent, between separate molecules with no explicit water at 25 °C, in kJ/mol", "methods_and_checks": ["Each cluster is a free molecule, whose name gives the bond that breaks after a dash, or as atoms 1 and 2 of its SMILES, and one step's rate isn't a film's etch rate. The functionals' values are def2-TZVPD single points by PySCF 2.15.1, in SMD water unless another continuum is named, on B3LYP-D4's structures, which a learned potential proposed, and with B3LYP-D4's vibrations. Any CCSD(T) is Psi4 1.11's DLPNO, with MP2's correction to the basis limit and ωB97M-V's solvation. The separate reactants are the cluster alone, and the etchant with its waters, each at 1 mol/L but for water, which is pure.", "Against eight measured equilibria, ωB97M-V's net reactions are 28 kJ/mol (109%) too favourable for the four in which HF replaces a borate's OH, and 6 (47%) off on average for the rest."], "members": [{"member": "GeH₂(SiH₃)–SiH₃", "ωB97M-V": 24.3, "PBE0-D3(BJ)": 36.1, "r²SCAN-D4": 29.9, "LC-ωPBE-D3(BJ)": 31.3, "CCSD(T)": 28.9, "ωB97M-V in C-PCM": 26.1}, {"member": "Ge(SiH₃)(OH)₂–SiH₃", "ωB97M-V": -13.7, "PBE0-D3(BJ)": -1.2, "r²SCAN-D4": -9.4, "LC-ωPBE-D3(BJ)": -7.4, "CCSD(T)": -10.9, "ωB97M-V in C-PCM": -12.5}], "agreement": {"margin": 4.0, "all methods": {"on_each_member's_sign": {"agree": 1, "disagree": 0, "too_close_to_tell": 1}, "on_each_pair's_order": {"agree": 1, "disagree": 0}}, "PBE0-D3(BJ) against ωB97M-V": {"on_each_member's_sign": {"agree": 1, "disagree": 0, "too_close_to_tell": 1}, "on_each_pair's_order": {"agree": 1, "disagree": 0}, "mean_difference": 12.2, "mean_absolute_difference_as_percent_of_the_mean_size": 63.9, "mean_absolute_difference_in_changes_between_members_as_percent_of_their_mean_size": 1.8}, "r²SCAN-D4 against ωB97M-V": {"on_each_member's_sign": {"agree": 2, "disagree": 0}, "on_each_pair's_order": {"agree": 1, "disagree": 0}, "mean_difference": 4.95, "mean_absolute_difference_as_percent_of_the_mean_size": 26.1, "mean_absolute_difference_in_changes_between_members_as_percent_of_their_mean_size": 3.4}, "LC-ωPBE-D3(BJ) against ωB97M-V": {"on_each_member's_sign": {"agree": 2, "disagree": 0}, "on_each_pair's_order": {"agree": 1, "disagree": 0}, "mean_difference": 6.65, "mean_absolute_difference_as_percent_of_the_mean_size": 35.0, "mean_absolute_difference_in_changes_between_members_as_percent_of_their_mean_size": 1.8}, "CCSD(T) against ωB97M-V": {"on_each_member's_sign": {"agree": 2, "disagree": 0}, "on_each_pair's_order": {"agree": 1, "disagree": 0}, "mean_difference": 3.7, "mean_absolute_difference_as_percent_of_the_mean_size": 19.5, "mean_absolute_difference_in_changes_between_members_as_percent_of_their_mean_size": 4.7}, "ωB97M-V in C-PCM against ωB97M-V": {"on_each_member's_sign": {"agree": 2, "disagree": 0}, "on_each_pair's_order": {"agree": 1, "disagree": 0}, "mean_difference": 1.5, "mean_absolute_difference_as_percent_of_the_mean_size": 7.9, "mean_absolute_difference_in_changes_between_members_as_percent_of_their_mean_size": 1.6}}}]}